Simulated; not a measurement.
{"formula": "YPtAl5", "space_group": "P4/mmm", "property": "electric field gradients and quadrupole couplings", "method": {"name": "r²SCAN", "program": "dft", "known_error": "These runs use's own PAW data, which differ from the ground state's."}, "notes": ["The gradients are for atoms at rest. Vzz is the tensor's principal value of largest size. A coupling is the size of eQVzz/h, for the isotope's tabulated quadrupole moment Q (Stone, IAEA, INDC(NDS)-0833, 2021). A site's number counts its element's sites in the structure's order.", "Spin–orbit coupling is left out, which can move the gradients at and beside Pt. In our tests it moved some heavy elements' by next to nothing, and Bi's in Bi₂Se₃ by over half.", "We haven't compared a gradient at Pt with measurement, so the known error doesn't cover it."], "caution": "Some of these results are doubtful; see the notes after them.", "values": {"sites": {"Y": {"Vzz_1e21_V_per_m2": 0.75, "asymmetry": 0.0}, "Pt": {"Vzz_1e21_V_per_m2": 4.93, "asymmetry": 0.0, "Vzz_axis": "along c"}, "Al1": {"Vzz_1e21_V_per_m2": 1.43, "asymmetry": 0.0, "isotope": "27Al", "quadrupole_coupling_size_MHz": 5.07, "highest_NQR_line_MHz": 1.52}, "Al2": {"Vzz_1e21_V_per_m2": 4.14, "asymmetry": 0.28, "isotope": "27Al", "quadrupole_coupling_size_MHz": 14.7, "highest_NQR_line_MHz": 4.34}}}, "structure": {"cell": {"a": 4.3, "c": 6.899}, "sites": [["Y", "1a", 0, 0, 0], ["Pt", "1b", 0, 0, 0.5], ["Al", "1c", 0.5, 0.5, 0], ["Al", "4i", 0, 0.5, 0.2998]], "relaxed_in": "r²SCAN", "starting_structure": "a calculated one from the Alexandria database"}, "ground_state": {"method": "r²SCAN", "program": "dft", "energy_above_hull_meV_per_atom": 59, "magnetic_order": "none"}, "notes_on_the_results": {"notes": ["By Löwdin's projections in the DFT code, Pt's d orbitals hold 8.99 electrons, and dxy + dx²−y² − (dxz + dyz)/2 − dz² is −0.03, with z along the axis of Vzz. These counts move charge from anions to cations, so they compare only between sites with like neighbours, and to about 0.03 electron. A positive imbalance makes Vzz more positive, but uneven p orbitals, which aren't counted, often outweigh it.", "The gradient at Pt is what is left of large parts that cancel.", "At Y, Al1 and Al2, a coarser mesh of k-points may change the gradient by up to a quarter, or by 0.04 × 10²¹ V/m² where it is small."]}, "run_times": {"this_property": ["r²SCAN single point with electric field gradients (7 atoms, 3,072 k-points): 49 s on 4 vCPUs (Intel Xeon).", "r²SCAN single point with electric field gradients on a coarser k-mesh as a check (7 atoms, 1,440 k-points): 39 s on 4 vCPUs (Intel Xeon).", "r²SCAN single point (7 atoms, 640 k-points): 12 s on 4 vCPUs (Intel Xeon).", "Together these used 6.7 vCPU-minutes."]}}